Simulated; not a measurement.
{"formula": "SrAs", "space_group": "P-62m", "property": "point defect", "of": {"defect": "Sn on As's site", "site": ["As", "4h", "1/3", "2/3", 0.2076]}, "method": {"name": "r²SCAN+rVV10 supercell at one k-point, searched from several starting structures in PBEsol, corrected for its size, and set against HSE06's band edges", "program": "VASP 6.6.1, with our DFT code for the band edges and the permittivity, and pydefect 0.10.1 for the correction", "known_error": "Twenty-four acceptors' levels were 0.26 eV from measured ones on average, and mostly too deep; formation energies were 0.5 eV off for Schottky and Frenkel pairs, nearly all in halides, and a like calculation of neutral oxygen vacancies was 0.8 eV off."}, "notes": ["Charges from +3 to −1 were calculated, in a supercell of 48 atoms whose images lie 10.3 Å apart. There, at one mean-value k-point, away from Γ, VASP relaxed 15 defect structures with PBEsol, and then, with r²SCAN+rVV10, the best at each charge that the defect held. A relaxation stops, often at its first step in the second functional, once it is predicted to gain under 4 meV more in the first or 8 meV in the second, and that gain is counted. One that runs out of steps may have up to 50 meV left. The size correction (after Kumagai and Oba) uses a static permittivity of 9.4 to 15.6 by axis. Of two sites it is on the one that is lowest at a charge of −1, by 0.05 eV in PBEsol. Its other charges were started only there, and on another site its levels may differ."], "caution": "Some of these results are doubtful; see the notes after them.", "structure": {"cell": {"a": 8.268, "c": 6.188}, "sites": [["Sr", "3f", 0.3116, 0, 0], ["Sr", "3g", 0.646, 0, 0.5], ["As", "2e", 0, 0, 0.298], ["As", "4h", "1/3", "2/3", 0.2076]], "relaxed_in": "r²SCAN+rVV10", "starting_structure": "a calculated one from the Materials Project"}, "values": {"host_band_gap_eV": 0.65, "stable_charges": null, "transition_levels": [{"charges": "+1/0", "above_valence_band_eV": null, "below_conduction_band_eV": null}, {"charges": "0/-1", "above_valence_band_eV": null, "below_conduction_band_eV": null}], "formation_energy_with_fermi_level_at_valence_band_top_eV": {"+2": 1.85, "+1": 1.38, "0": null, "-1": 2.33}, "formation_energy_with_fermi_level_in_mid_gap_eV": null, "growth_for_these_energies": {"favours_the_defect": "most", "chemical_potentials_from_elements_at_0_K_eV": {"Sn": -0.37, "As": -0.72}, "in_equilibrium_with": ["solid Sr₅As₄ (structure by analogy)", "solid Sr₁₄Sn₃As₁₂ from the Materials Project"]}, "unpaired_electrons": {"+1": 2, "-1": 0}}, "ground_state": {"method": "r²SCAN+rVV10", "program": "our DFT code", "energy_above_hull_meV_per_atom": 0, "magnetic_order": "none"}, "notes_on_the_results": {"notes": ["Aligned by the mean electrostatic potential, HSE06's valence-band top lies 0.21 eV below r²SCAN+rVV10's, and its conduction-band bottom 0.15 eV above r²SCAN+rVV10's, whose gap is 0.30 eV with the supercell's settings. Unless it is said below, a deep level stays put while those edges move, so its depth changes by that edge's shift.", "The level (0/−1) isn't given: a further electron may well be held like the one before it, but this method can't show how deeply. Whatever that state's energy, the charges +1 and −1 cross 0.47 eV above the valence-band top and 0.18 eV below the conduction-band bottom, so the donor level is at least that deep. The charge of −1 may not be stable at all, since the state at a charge of 0 may lie lower.", "At a charge of −1, it has 1 As at 2.70 Å and 6 Sr at 3.18 to 3.25 Å, where As had 1 As at 2.57 Å and 6 Sr at 3.13 to 3.23 Å. At a charge of +1, with two unpaired electrons and 44% of the atoms' spin on one Sn, it has 1 As at 2.60 Å and 3 Sr at 3.27 to 3.30 Å, where As had 1 As at 2.57 Å and 3 Sr at 3.13 Å.", "Not every starting structure settled in the search for a distortion that traps a hole at a charge of −1, so a lower state at a charge of 0 may have been missed.", "These further numbers aren't settled. A state at a charge of 0 isn't counted, since a carrier might trap itself more deeply. If it is counted, then by r²SCAN+rVV10's own states, at +3, +2, +1, 0 and −1, (+1/0) lies 0.26 eV above the valence-band top. The formation energy in mid-gap is then 1.64 eV, under the conditions of growth that favour the defect most.", "There is only a bound on the energy at a charge of 0, so the levels on either side aren't settled, and nor is the energy in mid-gap.", "These numbers aren't settled, and are only for information. The charges that came out stable are +1 and −1. With the Fermi level at the valence-band top, the formation energy came out at 2.49 eV at a charge of +3 and 2.01 eV or less at 0. A bound isn't a run's energy, but that of the next charge with a weakly bound carrier added. Counted from the valence-band top, the runs put the level (+1/−1) at 0.47 eV. In mid-gap the formation energy came out at 1.70 eV.", "At a charge of +2, where it isn't stable, the last carriers may be the band's own, which only so small a cell holds near the defect. Each charge's spin was chosen at a k-point that splits degenerate levels, and in PBEsol unless another came close there, so a higher one may be the true one. Only the nearest neighbours are listed, so longer bonds may be left out.", "The remaining notes are on the crystal's structure and ground state.", "In r²SCAN+rVV10, a gap as narrow as this crystal's is often half the real one, or less."]}, "run_times": {"this_property": ["Our DFT code, r²SCAN single point, 2 runs (12 atoms): 14 s (36 k-points) and 22 s (150 k-points) on 4 vCPUs (AMD EPYC).", "Our DFT code, r²SCAN single point with band energies (12 atoms, 80 k-points, bands at 64 k-points): 15 s on 16 vCPUs (AMD EPYC).", "Our DFT code, r²SCAN single point with band energies, 3 runs (12 atoms, 80 k-points): from 16 s (bands at 6 k-points) to 21 s (bands at 12 k-points) on 4 vCPUs (AMD EPYC), summing to 54 s.", "Our DFT code, HSE06 single point with band energies (12 atoms, 80 k-points, bands at 1 k-point): 72 s on 16 vCPUs (AMD EPYC).", "Our DFT code, r²SCAN DFPT Γ-point phonons, permittivity and Born charges with their ground state (12 atoms, 80 k-points, 252-point k-mesh for the density and further k-points of its own for the field's response): 2.8 min on 16 vCPUs (AMD EPYC).", "pydefect, finite-size charge corrections, 17 runs: 2 to 3 s each on 4 vCPUs, summing to 37 s.", "Its runs, timed or not, include those on the perfect crystal, and any on an element, but not those behind its hull of competing phases."]}}